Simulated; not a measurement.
{"formula": "Y3Al5O12", "space_group": "Ia-3d", "property": "the elastic constants, and the bulk, shear and Young's moduli", "method": {"name": "small strains, starting from the crystal as relaxed in revPBE+D3", "program": "our DFT code", "run_in": "revPBE+D3", "as_run": ["Our DFT code strained the relaxed crystal, in revPBE+D3."], "in_general": "The cell is strained slightly along each independent direction, its atoms are relaxed, and the elastic constants are read from the stresses, in the ground state's own method and magnetic order. The moduli are Hill's means for a dense polycrystal at 0 K. They say how a perfect crystal gives at first, and nothing of when it yields or breaks. Our DFT code, VASP or ABINIT gives the forces and stresses, and our own scripts fit the constants to them. Outside our DFT code they also relax the atoms, and they correct VASP's stress for its cutoff."}, "notes": ["Our DFT code strained the relaxed crystal, in revPBE+D3."], "values": {"bulk_modulus_in_GPa": 175, "shear_modulus_in_GPa": 106, "Young's_modulus_in_GPa": 264}, "structure": {"cell": {"a": 12.026}, "sites": [["Y", "24c", 0.125, 0, 0.25], ["Al", "16a", 0, 0, 0], ["Al", "24d", 0.375, 0, 0.25], ["O", "96h", 0.0306, 0.0514, 0.6489]], "relaxed_in": "revPBE+D3", "starting_structure": "a measured one from the Crystallography Open Database"}, "notes_on_the_results": {"notes": ["Elastic constants in GPa (atoms relaxed under strains of about 1%): C₁₁ = 314, C₁₂ = 106, C₄₄ = 107.", "A polycrystal, by Hill's mean: bulk modulus 175 GPa, shear modulus 106 GPa, Young's modulus 264 GPa, Poisson's ratio 0.25."]}, "run_times": {"this_calculation": ["Our DFT code, revPBE+D3 relaxation in a fixed cell for the elastic constants, 2 runs (80 atoms, 3×3×3 k-mesh, 5 steps): 25 to 31 s each on 16 vCPUs."]}}